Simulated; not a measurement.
{"formula": "LuPo", "space_group": "Fm-3m", "property": "optical response and colour of a metal", "method": {"name": "r²SCAN+rVV10", "program": "dft", "known_error": "In our tests on 21 metals, its reflectance near 633 nm missed the measured one by 4 percentage points in the median, but by 19 to 28 in copper, TiN and AuAl₂, and in an earlier test by 38 in VN."}, "notes": ["The spectrum is that of independent particles, without local fields or spin–orbit coupling. The free electrons' damping isn't calculated, but taken as 0.1 eV. The transitions between bands are smeared by 0.1 eV, and their lifetimes, which would smooth peaks and dips, are left out.", "A reflectance is a flat surface's at normal incidence, and the colour is that of its mirror reflection in daylight. They and ε are means over polarisations. The film is free-standing and has that mean ε, and the sunlight is AM1.5G. The sphere is far smaller than the wavelength, and a value for a range is a mean over photon energy. The dip is the lowest clear local minimum from 390 to 750 nm, and its place is only rough.", "The lowest plasmon is taken as the first energy at which ε₁ rises through zero with an ε₂ under 2, or under 5 if that zero is sharp. The strongest peak of energy loss can lie far higher.", "The remaining notes are on the crystal's structure and ground state.", "A real form can lie above another if it is made at high pressure or temperature. DFT can also misrank two forms, as r²SCAN puts rutile above anatase, and hcp Co above bcc.", "Nearly all the compounds of Po from which the hull is built are copies of like elements' compounds, so a missing competing phase is likelier than usual."], "caution": "The crystal's structure or ground state is in some doubt; see the notes after the results.", "structure": {"cell": {"a": 6.171}, "sites": [["Lu", "4a", 0, 0, 0], ["Po", "4b", 0.5, 0.5, 0.5]], "relaxed_in": "r²SCAN+rVV10", "starting_structure": "a measured one from the Crystallography Open Database"}, "values": {"unscreened_plasma_energy_of_free_electrons_eV": 5.64, "lowest_plasmon_eV": 2.44, "interband_onset_eV": null, "width_of_clear_window_above_plasmon_eV": 0.0, "reflectance_percent": {"450 nm": 17, "550 nm": 45, "633 nm": 52, "650 nm": 52}, "permittivity_at_633_nm": {"ε1": -4.0, "ε2": 6.8}, "dip_in_reflectance": {"wavelength_nm": 490, "reflectance_percent": 8}, "interband_ε2": {"0.5 eV": 19, "0.75 eV": 9.3, "1 eV": 8.2, "1.25 eV": 8.6, "1.5 eV": 7.7, "2 eV": 6.0, "3 eV": 4.4, "5 eV": 11}, "plasmonic_quality_−ε1/ε2_at_633_nm": 0.58, "colour_CIELAB": {"L*": 70, "a*": 6, "b*": 39, "C*": 40}, "sunlight_absorbed_by_an_opaque_piece_percent": 44, "daylight_through_a_10_nm_film_percent": 66, "absorption_of_a_small_sphere_in_water_um2_per_um3": {"400 to 700 nm": 28, "700 to 1350 nm": 11}, "mean_interband_ε2_from_800_to_2500_nm": 9.5}, "ground_state": {"method": "r²SCAN+rVV10", "program": "dft", "energy_above_hull_meV_per_atom": 173, "magnetic_order": "none"}, "notes_on_the_results": {"notes": ["With the transitions between bands, the lowest plasmon lies at 2.44 eV, where the mean ε₁ rises through zero and ε₂, with the free electrons' part, is 1.8.", "Up to 8 eV, the mean ε₂ of the transitions between bands has local peaks of 12 at 4.7 eV and 9.4 at 7.1 eV. It is already over 1 at 0.3 eV, the lowest energy that is looked at, so no onset is given. It is over 1 at the plasmon, so no clear window, in which it would stay under 1, opens there.", "Between 0.5 and 5 eV, a small sphere of it in water absorbs with its most prominent peak at 2.32 eV, where its cross-section for each volume is 61 μm² per μm³ and ε is −1.8 + 3.0i. The sphere's plasmon needs ε₁ near −3.5 and a small ε₂.", "The remaining notes are on the crystal's structure and ground state.", "Another structure of this formula, one built by analogy with a form of LuTe, in space group P-6m2, lies 114 meV per atom below the crystal."]}, "run_times": {"this_property": ["r²SCAN+rVV10 single point with independent-particle optics (2 atoms, 1,024 k-points, 22 empty bands): 73 s on 4 vCPUs (AMD EPYC)."]}}